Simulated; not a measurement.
{"material": "Hf0.5Zr0.5O2 with La on 3.12% of the cation sites, Al on 3.12% of the cation sites and compensating vacancies on 1.56% of the O sites, stress-free", "series": ["Fluorite oxides with 1 La on cation sites, 1 Al on cation sites and 1 anion vacancy, in a cell of 32 formula units, stress-free: the host changes", "Hf0.5Zr0.5O2 with 1 La on cation sites, 1 X on cation sites and 1 anion vacancy, in a cell of 32 formula units, stress-free: the element X changes", "Hf0.5Zr0.5O2 with n La on cation sites, n Al on cation sites and n anion vacancies, in a cell of 32 formula units, stress-free: the number n changes"], "method": "Plane-wave PAW DFT in our DFT code, with static nuclei, in a neutral periodic cell of 32 formula units, Hf15Zr15LaAlO63. Structures were searched with the learned potential PET-MAD, which also proposed the steps, and relaxed on r²SCAN+rVV10's forces at the k-point (¼, ¼, ¼). Values in r²SCAN, PBEsol and LDA are each relaxed again in that functional, on its own lattice, and HSE06's are single points on the r²SCAN+rVV10 structures. Energies, gaps and charges are taken on four k-points that include Γ, after a search for lower electronic states, which also tries spin in the main method, and in the others if the gap is narrow. A gap is between the last filled and the first empty level there, a defect's included. The smooth cutoff is centred at 570 eV, or 510 eV in HSE06. The cell's edges are free and its angles held. The polar phase's long axis is a, its polar and spacer layers alternate along b, and its polar axis is c. Space groups are those of the pure oxides. The starting state was tested for a plateau by relaxing its atoms further, towards 0.001 eV/Å, and then its cell if they moved, and any fall of over 0.5 meV per formula unit was kept. The reversed states and any minimum on a route weren't tested so. The cations are in one fixed quasi-random arrangement. Coordinations are Hoppe's effective ones, with their weighted bond lengths. The dopants' and vacancies' sites aren't searched again in the reversed state, so it can differ in energy. Uniform reversal is a climbing elastic band on which the rows of anions along c are held in step, as is the ions' net shift along a and b. The atoms are otherwise free. A barrier is its top over the starting state. That top wasn't tested for a second unstable direction, so a lower way may lie beside it. The polarisation is half the charge that a reversal moves along c, by Berry phases. Those phases, and the images' and the reversed state's energies, are at (¼, ¼, ¼). The steepest slope is the field along c at which the band's own path would run downhill throughout. Nothing is relaxed in a field, so it only estimates the intrinsic coercive field. Real films switch by nuclei and moving walls, at lower fields. The free path holds no atoms, and its barrier depends on the cell's size. It was searched with PET-MAD, on which its way between the saddles rests. The other methods have only the saddle that is highest in the main one.", "known_errors": ["The checks against measurements give mean differences, for r²SCAN+rVV10 unless another method is named. Our marks were set beforehand. A value's is in brackets, and changes between compositions or stresses have to be within 50% of their size, with 80% going the right way.", "The polarisation by the tetragonal route, against spontaneous ones inferred from Y-doped HfO2 films: 12% off on 3 values (mark 20%). This met our marks.", "That polarisation, against √3 times the remanent one of (111) HfO2 films with Ce, Y or Zr: 2.1 times as large on 5 values (mark 20%); the changes are 46% off; 2 of 2 go the right way. This missed our marks. A remanent value counts only the part of a film that is polar and switches.", "The steepest slope of a uniform reversal's energy against its polarisation, on the route where it's least, against the coercive fields along c of (111) HfO2 films with Ce, Y or Zr: 7.7 times as large on 5 values (mark 50%). This missed our marks. Films switch by nuclei and moving walls.", "Barriers have no measured values. Other dopants weren't checked, nor the effects of vacancies or strain.", "VASP's r²SCAN+rVV10 differs by 4% on 22 barriers (of 74 meV per formula unit on average).", "In undoped crystals, on 24 barriers (of 106 meV per formula unit on average), the differences from the RPA are 5% for r²SCAN+rVV10, 7% for r²SCAN, 5% for PBEsol, 9% for LDA and 12% for HSE06.", "The free path is searched twice, the second time harder, and the lower sound one is kept. ", "Our DFT code warns that the Berry phases' mesh is coarse, but 2×2×4 k-points changed 15 polarisations by 0.3% at most.", "Another quasi-random arrangement of the dopants changed 48 uniform barriers by 11% on average, and 37 meV per formula unit at most."], "doubts": ["Some of these results are doubtful; see the notes after them."], "starting_state": {"r²SCAN+rVV10": {"a_b_c_A": [5.25, 5.027, 5.081], "volume_per_cation_site_A3": 33.52, "by_element": {"La": {"coordination": 6.4, "bond_A": 2.414, "bader_charge_e": 2.12}, "Hf": {"coordination": 6.7, "bond_A": 2.128, "bader_charge_e": 2.73}, "Zr": {"coordination": 6.7, "bond_A": 2.143, "bader_charge_e": 2.69}, "Al": {"coordination": 4.7, "bond_A": 1.903, "bader_charge_e": 2.59}, "O": {"coordination": 3.3, "bond_A": 2.128, "bader_charge_e": -1.36}}, "mean_anion_shifts_from_fluorite_A": {"tetragonal_along_a": 0.34, "polar_along_c": 0.277, "antipolar_along_c": 0.308}}, "gap_eV": {"r²SCAN+rVV10": 3.99, "HSE06": 5.07}}, "uniform_reversal": {"by the tetragonal structure": {"motion": "The threefold oxygens go back through their fluorite sites, and the same layers end polar.", "barrier_meV_per_formula_unit": {"r²SCAN+rVV10": 46.2, "r²SCAN": 40.9, "PBEsol": 42.1, "HSE06": 36.8}, "polarisation_uC_per_cm2": {"r²SCAN+rVV10": 47.7, "r²SCAN": 45.5, "PBEsol": 48.1, "LDA": 50.4}, "steepest_slope_as_a_field_there_and_back_MV_per_cm": {"r²SCAN+rVV10": [18.6, 9.1], "r²SCAN": [16.9, 8.7], "PBEsol": [17.2, 9.1], "LDA": [20.1, 9.1]}, "reversed_state's_energy_meV_per_formula_unit": {"r²SCAN+rVV10": 25.6, "r²SCAN": 21.3, "PBEsol": 20.6, "LDA": 24.4}, "r²SCAN+rVV10": {"tetragonal_minimum": "a distorted one, in which only 50% of the Hf and Zr that could have eight bonds keep them", "anions'_mean_travel_against_the_cations_A": 0.516, "effective_charge_of_an_anion_over_that_travel_e": -1.96, "images": {"charge_switched_uC_per_cm2": [0.0, 4.4, 9.3, 17.9, 28.7, 40.3, 48.2, 57.1, 67.8, 77.8, 83.8, 89.6, 95.5], "energy_meV_per_formula_unit": [0.0, 14.6, 26.1, 31.0, 28.6, 17.5, 9.0, 19.3, 36.8, 46.2, 42.7, 32.4, 25.6], "largest_force_left_eV_per_A": 0.07}}, "top": {"r²SCAN+rVV10": {"a_b_c_A": [5.24, 5.082, 5.085], "volume_per_cation_site_A3": 33.85, "by_element": {"La": {"coordination": 6.6, "bond_A": 2.38, "bader_charge_e": 2.13}, "Hf": {"coordination": 6.3, "bond_A": 2.116, "bader_charge_e": 2.73}, "Zr": {"coordination": 6.3, "bond_A": 2.136, "bader_charge_e": 2.69}, "Al": {"coordination": 4.0, "bond_A": 1.84, "bader_charge_e": 2.59}, "O": {"coordination": 3.1, "bond_A": 2.12, "bader_charge_e": -1.36}}, "mean_anion_shifts_from_fluorite_A": {"tetragonal_along_a": 0.318, "polar_along_c": -0.137, "antipolar_along_c": -0.116}}, "gap_eV": {"r²SCAN+rVV10": 4.16, "HSE06": 5.25}}}, "with the layers changing roles": {"motion": "The spacer layers turn polar as the polar ones turn into spacers. Halfway is the Pbcn structure, or the tetragonal one where the antipolar shift vanishes.", "barrier_meV_per_formula_unit": {"r²SCAN+rVV10": 85.6, "r²SCAN": 56.7, "PBEsol": 83.1, "HSE06": 44.1}, "HSE06_along_the_band": {"about": "The r²SCAN+rVV10 top is image 7, where the start is 0. HSE06 was run on each inner image whose r²SCAN+rVV10 energy over the start is positive and exceeds 80% of HSE06's at that top, and its highest counts as its top. Its own path wasn't relaxed.", "energy_by_image_meV_per_formula_unit": {"3": 32.9, "4": 43.8, "5": 44.1, "6": 38.9, "7": 35.2, "8": 41.5, "9": 42.7, "10": 33.3, "11": 16.7}}, "another_way": "In r²SCAN+rVV10 this band keeps an antipolar shift halfway, as the Pbcn structure does. A second band to the same state, begun by the tetragonal structure, has a barrier of 48.9 meV per formula unit. So this route's other values aren't for the lowest way to that state.", "polarisation_uC_per_cm2": {"r²SCAN+rVV10": 47.5, "r²SCAN": 45.4, "PBEsol": 47.9, "LDA": 50.3}, "steepest_slope_as_a_field_there_and_back_MV_per_cm": {"r²SCAN+rVV10": [12.1, 12.8], "r²SCAN": [10.0, 9.8], "PBEsol": [11.8, 12.6]}, "reversed_state's_energy_meV_per_formula_unit": {"r²SCAN+rVV10": 17.6, "r²SCAN": 13.7, "PBEsol": 15.2, "LDA": 19.1}, "no_field": "In LDA the band takes another way, or is too irregular for one.", "antipolar_shift_near_halfway_A": {"r²SCAN+rVV10": 0.32, "r²SCAN": 0.35, "PBEsol": 0.31, "LDA": 0.02}, "r²SCAN+rVV10": {"anions'_mean_travel_against_the_cations_A": 0.514, "effective_charge_of_an_anion_over_that_travel_e": -1.96, "images": {"charge_switched_uC_per_cm2": [0.0, 6.9, 13.9, 25.6, 35.2, 42.7, 51.4, 54.5, 59.5, 67.0, 76.0, 85.9, 95.0], "energy_meV_per_formula_unit": [0.0, 10.6, 26.4, 52.2, 73.1, 82.3, 85.2, 85.8, 84.0, 75.6, 55.9, 29.9, 17.6], "largest_force_left_eV_per_A": 0.03}}, "top": {"r²SCAN+rVV10": {"a_b_c_A": [5.573, 4.996, 5.164], "volume_per_cation_site_A3": 35.94, "by_element": {"La": {"coordination": 5.8, "bond_A": 2.38, "bader_charge_e": 2.14}, "Hf": {"coordination": 5.7, "bond_A": 2.076, "bader_charge_e": 2.73}, "Zr": {"coordination": 5.6, "bond_A": 2.095, "bader_charge_e": 2.69}, "Al": {"coordination": 5.9, "bond_A": 1.962, "bader_charge_e": 2.6}, "O": {"coordination": 2.8, "bond_A": 2.084, "bader_charge_e": -1.36}}, "mean_anion_shifts_from_fluorite_A": {"tetragonal_along_a": 0.509, "polar_along_c": -0.015, "antipolar_along_c": 0.338}}, "gap_eV": {"r²SCAN+rVV10": 3.93, "HSE06": 4.99}}}, "across the cation planes": {"motion": "The threefold oxygens go on through a plane of cations, by the Pbcm structure. That moves charge the opposite way to the other two routes.", "barrier_meV_per_formula_unit": {"r²SCAN+rVV10": 140.6, "r²SCAN": 151.2, "PBEsol": 140.6, "LDA": 138.5, "HSE06": 165.7}, "polarisation_uC_per_cm2": {"r²SCAN+rVV10": 67.6, "r²SCAN": 68.9, "PBEsol": 67.6, "LDA": 67.5}, "steepest_slope_as_a_field_there_and_back_MV_per_cm": {"r²SCAN+rVV10": [17.3, 14.6], "r²SCAN": [18.3, 15.4], "PBEsol": [17.2, 15.2], "LDA": [17.8, 15.5]}, "reversed_state's_energy_meV_per_formula_unit": {"r²SCAN+rVV10": 4.4, "r²SCAN": 2.6, "PBEsol": 2.3, "LDA": 3.8}, "r²SCAN+rVV10": {"anions'_mean_travel_against_the_cations_A": 0.712, "effective_charge_of_an_anion_over_that_travel_e": -2.02, "images": {"charge_switched_uC_per_cm2": [0.0, 8.6, 20.4, 34.5, 51.1, 67.9, 88.1, 105.2, 118.9, 128.1, 135.1], "energy_meV_per_formula_unit": [0.0, 10.7, 49.4, 93.4, 127.0, 140.5, 119.3, 72.7, 35.9, 12.9, 4.4], "largest_force_left_eV_per_A": 0.04}}, "top": {"r²SCAN+rVV10": {"a_b_c_A": [5.275, 4.982, 5.003], "volume_per_cation_site_A3": 32.87, "by_element": {"La": {"coordination": 6.3, "bond_A": 2.434, "bader_charge_e": 2.12}, "Hf": {"coordination": 6.2, "bond_A": 2.116, "bader_charge_e": 2.71}, "Zr": {"coordination": 6.1, "bond_A": 2.124, "bader_charge_e": 2.67}, "Al": {"coordination": 4.7, "bond_A": 1.908, "bader_charge_e": 2.59}, "O": {"coordination": 3.0, "bond_A": 2.103, "bader_charge_e": -1.36}}, "mean_anion_shifts_from_fluorite_A": {"tetragonal_along_a": 0.338, "polar_along_c": 0.619, "antipolar_along_c": 0.632}}, "gap_eV": {"r²SCAN+rVV10": 3.96, "HSE06": 5.02}}}}, "easiest_uniform_route": {"r²SCAN+rVV10": "by the tetragonal structure", "HSE06": "by the tetragonal structure", "note": "r²SCAN+rVV10 counts the second band with the layers changing roles. The other methods have only the first bands."}, "lowest_free_path_found": {"search": "PET-MAD relaxed 14 paths, towards 3 reversed states. The one that was kept, by its r²SCAN+rVV10 top, began as the route by the tetragonal structure, taken as a moving front. It has 4 high summits in PET-MAD, of which r²SCAN+rVV10 refined 1. No path began from the second, lower band with the layers changing roles, which might have led to a lower one.", "barrier_meV_per_formula_unit": {"r²SCAN+rVV10": 33.7, "r²SCAN": 27.1, "LDA": 30.9, "HSE06": 25.3}, "r²SCAN+rVV10": {"barrier_eV_per_cell": 1.08, "barrier_over_the_lowest_uniform_one": 0.73, "rows_of_oxygen_at_the_top": {"under a fifth of the way": 0, "on their way": 2, "over four fifths of the way": 6}}, "top": {"r²SCAN+rVV10": {"a_b_c_A": [5.245, 5.073, 5.083], "volume_per_cation_site_A3": 33.81, "by_element": {"La": {"coordination": 6.5, "bond_A": 2.384, "bader_charge_e": 2.13}, "Hf": {"coordination": 6.4, "bond_A": 2.117, "bader_charge_e": 2.73}, "Zr": {"coordination": 6.5, "bond_A": 2.14, "bader_charge_e": 2.69}, "Al": {"coordination": 5.4, "bond_A": 1.943, "bader_charge_e": 2.6}, "O": {"coordination": 3.2, "bond_A": 2.126, "bader_charge_e": -1.36}}, "mean_anion_shifts_from_fluorite_A": {"tetragonal_along_a": 0.335, "polar_along_c": -0.173, "antipolar_along_c": -0.172}}, "gap_eV": {"r²SCAN+rVV10": 4.19, "HSE06": 5.29}}}, "changes": {"from": "Hf0.5Zr0.5O2, stress-free", "the barrier to uniform reversal by the tetragonal structure, in meV per formula unit": {"r²SCAN+rVV10": -16.0, "r²SCAN": -20.2, "PBEsol": -17.1, "HSE06": -22.6, "methods_agree_on_the_sign": "yes"}, "the barrier to uniform reversal with the layers changing roles, in meV per formula unit": {"r²SCAN+rVV10": -12.7, "r²SCAN": -13.4, "PBEsol": -14.2, "HSE06": -10.2, "methods_agree_on_the_sign": "yes among these, but there is no value in LDA"}, "the barrier to uniform reversal across the cation planes, in meV per formula unit": {"r²SCAN+rVV10": -7.6, "r²SCAN": -10.6, "PBEsol": -11.8, "LDA": -9.8, "HSE06": -15.8, "methods_agree_on_the_sign": "yes"}, "the barrier on the lowest free path found, in meV per formula unit": {"methods_agree_on_the_sign": "yes among these, but there is no value in PBEsol", "note": "The two paths lead to different reversed states, by different routes, which the methods can rank differently."}, "the polarisation that reverses by the tetragonal structure, in μC/cm²": {"r²SCAN+rVV10": -6.1, "r²SCAN": -6.5, "PBEsol": -6.4, "LDA": -6.3, "methods_agree_on_the_sign": "yes"}, "the polarisation that reverses across the cation planes, in μC/cm²": {"r²SCAN+rVV10": 0.3, "r²SCAN": 0.4, "PBEsol": 0.6, "LDA": 0.8, "methods_agree_on_the_sign": "too close to tell"}}, "r²SCAN+rVV10_structure_at_the_top_by_the_tetragonal_structure": {"cell_A": [[10.481, 0.0, 0.0], [0.0, 10.165, 0.0], [0.0, 0.0, 10.169]], "fractional_positions": {"La": "0.9952 0.0011 0.0173", "Hf": "0.0031 0.0123 0.5292; 0.0108 0.2592 0.7710; 0.9865 0.5015 0.5218; 0.0044 0.7454 0.2883; 0.2480 0.2606 0.5111; 0.2457 0.7460 0.5164; 0.5107 0.2384 0.2820; 0.5095 0.2558 0.7789; 0.4895 0.5113 0.0354; 0.4838 0.5002 0.5234; 0.5081 0.7389 0.2805; 0.7454 0.0209 0.7676; 0.7348 0.2444 0.0313; 0.7449 0.2488 0.5256; 0.7365 0.7457 0.0358", "Zr": "0.0083 0.2489 0.2699; 0.9872 0.5116 0.0345; 0.0278 0.7354 0.7657; 0.2548 0.0043 0.2714; 0.2616 0.0142 0.7749; 0.2452 0.2581 0.0275; 0.2679 0.5105 0.7848; 0.2364 0.7377 0.0408; 0.4898 0.0077 0.0293; 0.4831 0.0031 0.5298; 0.5125 0.7506 0.7722; 0.7560 0.0030 0.2826; 0.7530 0.5033 0.2784; 0.7592 0.5113 0.7767; 0.7589 0.7626 0.5380", "Al": "0.2536 0.5009 0.2711", "O": "0.1471 0.1217 0.1449; 0.1055 0.1226 0.3901; 0.1539 0.1143 0.6304; 0.1148 0.1296 0.8766; 0.0732 0.3496 0.1060; 0.1692 0.3741 0.3612; 0.0845 0.3546 0.6101; 0.1716 0.3640 0.8674; 0.1431 0.6005 0.1715; 0.0918 0.6360 0.4239; 0.1531 0.6198 0.6593; 0.1170 0.6179 0.9114; 0.0911 0.8403 0.1372; 0.1624 0.8659 0.3756; 0.0948 0.8567 0.6180; 0.1536 0.8669 0.8758; 0.3926 0.1445 0.1512; 0.3550 0.1208 0.4013; 0.3982 0.1414 0.6515; 0.3584 0.1439 0.9010; 0.3285 0.4114 0.1340; 0.4140 0.3611 0.3996; 0.3336 0.3968 0.6317; 0.4203 0.3996 0.8839; 0.3930 0.6523 0.1434; 0.3391 0.6101 0.3890; 0.4021 0.6439 0.6403; 0.3641 0.6484 0.8973; 0.3282 0.9062 0.1101; 0.4081 0.8739 0.3823; 0.3403 0.8916 0.6262; 0.4300 0.9068 0.8632; 0.6385 0.1108 0.1526; 0.6068 0.1070 0.4032; 0.6413 0.1362 0.6514; 0.6039 0.1259 0.9016; 0.5778 0.3558 0.1276; 0.6693 0.3467 0.3707; 0.5882 0.3761 0.6333; 0.6728 0.3632 0.8759; 0.6377 0.6112 0.1458; 0.5942 0.5964 0.3876; 0.6528 0.6344 0.6457; 0.6113 0.6232 0.8969; 0.5785 0.8556 0.1290; 0.6637 0.8490 0.3806; 0.6064 0.8848 0.6402; 0.6945 0.8762 0.8902; 0.8782 0.1491 0.1541; 0.8575 0.1327 0.4034; 0.8969 0.1401 0.6455; 0.8516 0.1444 0.8883; 0.8245 0.4050 0.1096; 0.9155 0.3968 0.3654; 0.8331 0.3968 0.6193; 0.9260 0.4163 0.8601; 0.8882 0.6361 0.1645; 0.8445 0.6298 0.4120; 0.9016 0.6313 0.6550; 0.8694 0.6649 0.9075; 0.8319 0.8857 0.1367; 0.9089 0.8870 0.3945; 0.8606 0.8911 0.6631"}}, "notes_on_the_results": {"doubts": ["In LDA the band with the layers changing roles settled on another way than in r²SCAN+rVV10, so its top (45.0 meV per formula unit) isn't counted as this route's barrier.", "In r²SCAN+rVV10 and PBEsol the band with the layers changing roles turns sharply at its highest image, which thus wasn't climbing when the band ended. So that barrier is only that image's height, and may be no saddle's.", "In PBEsol no saddle was found near the free path's top, so it has no value there."]}, "run_times": ["tighter r²SCAN+rVV10 relaxations of the phases in our DFT code, 12 runs (95 atoms): 56 to 267 s each on 8 vCPUs (AMD EPYC, Intel Xeon).", "one route's r²SCAN+rVV10 relaxations and elastic bands in our DFT code, with starts and steps from PET-MAD, 5 runs (95 atoms): 544 to 2,397 s each on 8 vCPUs (AMD EPYC, Intel Xeon).", "a search for paths with PET-MAD, and its r²SCAN+rVV10 saddles in our DFT code, 2 runs (95 atoms): 1,017 to 1,515 s each on 16 vCPUs (AMD EPYC, Intel Xeon).", "r²SCAN+rVV10 single points in our DFT code, with a search for lower electronic states and Bader charges (95 atoms): 1,773 s on 8 vCPUs (AMD EPYC).", "the phases, bands and saddle relaxed again in r²SCAN, in our DFT code, with steps from PET-MAD (95 atoms): 6,996 s on 8 vCPUs (Intel Xeon).", "tighter r²SCAN relaxations of the phases in our DFT code (95 atoms): 292 s on 8 vCPUs (Intel Xeon).", "r²SCAN single points in our DFT code, with a search for lower electronic states (95 atoms): 933 s on 8 vCPUs (Intel Xeon).", "the phases, bands and saddle relaxed again in PBEsol, in our DFT code, with steps from PET-MAD (95 atoms): 2,916 s on 8 vCPUs (Intel Xeon).", "tighter PBEsol relaxations of the phases in our DFT code (95 atoms): 236 s on 8 vCPUs (Intel Xeon).", "PBEsol single points in our DFT code, with a search for lower electronic states (95 atoms): 155 s on 8 vCPUs (Intel Xeon).", "the phases, bands and saddle relaxed again in LDA, in our DFT code, with steps from PET-MAD (95 atoms): 4,561 s on 8 vCPUs (Intel Xeon).", "tighter LDA relaxations of the phases in our DFT code (95 atoms): 183 s on 8 vCPUs (Intel Xeon).", "LDA single points in our DFT code, with a search for lower electronic states (95 atoms): 336 s on 8 vCPUs (Intel Xeon).", "HSE06 single points in our DFT code, with a search for lower electronic states (95 atoms): 2,666 s on 16 vCPUs (AMD EPYC).", "r²SCAN+rVV10 single points in our DFT code, with a search for lower electronic states and Berry phases (95 atoms): 3,520 s on 8 vCPUs (Intel Xeon).", "r²SCAN single points in our DFT code, with a search for lower electronic states and Berry phases (95 atoms): 2,146 s on 8 vCPUs (Intel Xeon).", "PBEsol single points in our DFT code, with a search for lower electronic states and Berry phases (95 atoms): 1,153 s on 8 vCPUs (Intel Xeon).", "LDA single points in our DFT code, with a search for lower electronic states and Berry phases (95 atoms): 1,272 s on 8 vCPUs (Intel Xeon).", "r²SCAN+rVV10 single points in our DFT code, with a search for lower electronic states, 3 runs (95 atoms): 189 to 478 s each on 8 vCPUs (Intel Xeon).", "HSE06 single points in our DFT code, with a search for lower electronic states, 2 runs (95 atoms): 14 to 86 s each on one H100."]}